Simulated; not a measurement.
{"formula": "BiFeO4", "space_group": "I4_1md", "property": "magnetic ground state among collinear orders", "method": {"name": "r²SCAN", "program": "dft", "known_error": "On oxides and halides that come out as metals without a U in our tests, it told rightly whether a magnet has a net moment or is an antiferromagnet in 25 of 44, and gave moments to 32 of 38 that have no magnetic order. Its competing phases and elements may have used any of our builds. Put on one zero, their energies agreed within 0.13 meV per atom in nine of ten, but about one magnetic run in fifty ended in another state."}, "notes": ["The moments are spins alone, and a site's is that within a sphere whose radius is about 0.4 of its atom's shortest bond.", "A label such as O2 counts that element's sites, in the structure's order.", "The values with spin–orbit coupling rest on a further run, with no atom moved and the spins started along c. All the others leave it out.", "Plain r²SCAN's moments in the antiferromagnetic metals that we tested were about right where the measured ones are large, but 1 to 2 μB too high where those are about 2 μB or less. Plain r²SCAN also gives moments, small or large, to many metals that have no magnetic order.", "Without a U, r²SCAN can turn an insulating oxide or halide with moments into a metal."], "caution": "Some of these results are doubtful; see the notes after them.", "structure": {"cell": {"a": 6.753, "c": 6.366}, "sites": [["Bi", "4a", 0, 0, 0], ["Fe", "4a", 0, 0, 0.4834], ["O", "8b", 0, 0.3015, 0.5032], ["O", "8b", 0, 0.311, 0.9841]], "relaxed_in": "r²SCAN", "starting_structure": "a calculated one from the Open Quantum Materials Database"}, "values": {"magnetic_order": "antiferromagnetic", "kind_of_order_is_decided_in_this_method": true, "net_moment_μB_per_formula_unit": 0.0, "site_moments_μB": {"Fe": [3.85, -3.85], "O2": [0.05, -0.05]}, "with_spin_orbit": {"sizes_of_spin_moments_μB": {"Fe": 3.84}}, "without_it_on_the_same_k_points": {"sizes_of_spin_moments_μB": {"Fe": 3.85}}, "list_of_orders": [{"order": "the ground state's order (spins opposed in all of the Fe–Fe pairs at 3.74 Å and none at 5.75 Å)", "energy_meV_per_magnetic_atom": -144}, {"order": "spins opposed in 3/4 of the Fe–Fe pairs at 3.74 Å and half at 5.75 Å", "energy_meV_per_magnetic_atom": -117}, {"order": "spins opposed in half of the Fe–Fe pairs at 3.74 Å and half at 5.75 Å", "energy_meV_per_magnetic_atom": -97}, {"order": "spins opposed in half of the Fe–Fe pairs at 3.74 Å and all at 5.75 Å", "energy_meV_per_magnetic_atom": -89}, {"order": "parallel spins", "energy_meV_per_magnetic_atom": 0}]}, "ground_state": {"method": "r²SCAN", "program": "dft", "energy_above_hull_meV_per_atom": 78}, "notes_on_the_results": {"notes": ["By their coarse meshes of k-points, the list's energies can be several meV off.", "Spins are opposed in all of the Fe–Fe pairs at 3.73 Å. The spins form alternating (110) layers, 2.4 Å apart.", "This is the lowest state found from seven collinear starts. The list's distances and energies, per Fe, are from rougher runs with fewer k-points, on the structure relaxed from parallel spins. With the two compared states relaxed and with the full k-points, this state lies 147 meV per Fe below parallel spins. The list leaves out further states, from −62 up.", "Spin–orbit coupling takes the ground state's density of states at the Fermi level from 0.04 to 0.02 per eV per atom."]}}